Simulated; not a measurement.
{"step": "CO* → C* + O*", "face": "tetragonal MoSi₂(112)", "about": "Part of a network of reactions for the thermal atomic layer deposition of MoSi2 on itself. The slab was cut from the crystal at rev-vdW-DF2's lattice (a = 3.215, c = 7.867 Å), and is 8.3 Å thick, with its lowest 57% of atoms held and Si outermost. In rev-vdW-DF2 it had the lowest surface energy of 19 endings of 9 low-index faces that aren't polar, each in its smallest cell, at chemical potentials midway between those of the film's equilibria with its two neighbouring solids. In rev-vdW-DF2's tests of this slab with Cl, CO and an adatom, a finer k-mesh than the energies' moved an energy of adsorption by up to 0.02 eV (1.8%), a wider cell (where the site was the same) by 0.03 eV (2.3%), and more held layers by 0.09 eV (7.4%), where the percentages are of those energies' mean size. Its outer atoms shift off their symmetric places, in patterns that lie within 0.02 eV a cell of one another. The film is taken to be this form of the crystal, though it may grow in another, or be amorphous.", "method": "Plane-wave PAW DFT in our DFT code. rev-vdW-DF2 made the structures and vibrations, from starts that learned potentials proposed, and r²SCAN+rVV10, optB88-vdW and RPBE are single points on those structures. optB88-vdW is close kin to rev-vdW-DF2, so their agreement shows little, and RPBE has no dispersion, so it binds large fragments too weakly. A star marks what is adsorbed. Each fragment is alone in its cell on a clean face, where a film that grows is crowded and rough. Energies are electronic, with no zero-point energy unless they say so. The slab is Mo24Si60, with its lowest 48 atoms held, in a cell of 1.24 nm² by 22.5 Å, with a dipole correction. Its k-mesh is 2×2 shifted for structures and 3×3 for energies, which are extrapolated from a Gaussian smearing of 0.2 eV. Each energy had a search for lower electronic states. rev-vdW-DF2's also tested for a magnet, and the other methods have spin only where it found one. Wavenumbers are with the slab held still, so by the reduced mass the stretch of a bond to one of its atoms is too low, by up to about half where that atom is much the lighter. Reactants and products are each at their lowest found, and apart, from runs that aren't among those timed here. Free molecules and solids were relaxed in rev-vdW-DF2 too, in cells and meshes of their own, and each method has one cutoff for them and the slab. Atoms count as bonded within 1.22 times the sum of their covalent radii plus 0.1 Å, and hollows of different stacking aren't told apart.", "search": "The learned potential PET-MAD began 18 scans and 40 guesses with the bonds half made, and refined the lowest, which it also tried at 24 other places. Another learned potential climbed from 32 copies of the lowest tops. DFT tried 3 of the lowest paths, and a lower one may exist. Moves between sites and conformers are taken to be faster than the step. One calculator jumped between all these structures, which is the likely cause of any warning on its trajectory's energy.", "known_errors": ["Against 15 barriers of small molecules on Ru, Rh, Ir and NiAl, derived from measurements (three are those of functionals that match molecular beams, one of them RPBE), the mean absolute error was 0.41 eV (46% of the mean size) in rev-vdW-DF2, 0.50 (55%) in r²SCAN+rVV10, 0.35 (39%) in optB88-vdW and 0.16 (18%) in RPBE. On average rev-vdW-DF2 put the 7 from the gas 0.56 eV (77%) too low, the 5 splittings on the surface 0.29 eV (31%) too low and the 3 recombinations 0.28 eV (22%) too high. In rev-vdW-DF2, 29 differences between them of over 0.2 eV (0.87 on average) were 58% off, and 86% had the right sign. So rev-vdW-DF2 missed our pass mark (0.2 eV and 25%, with differences under 50% off and 85% right in sign). RPBE met it. Trends between faces are barely tested. No measured case had a halogen, a precursor or a large ligand, or was on Mo or a silicide.", "A random 162 steps were searched again on PET-MAD alone, about three times as hard and from another seed. In rev-vdW-DF2 its top was over 0.1 eV lower (about 14% of a typical barrier) in 24, and that much higher in 11. Only 10 of the lower ones were converged saddles that lead to the products, and those were at most 0.5 eV lower.", "As a test of the program alone, VASP made r²SCAN+rVV10 single points on the same structures for 1099 steps of smaller fragments without spin. Its barriers differed from our DFT code's by a mean 0.004 eV (0.6% of their mean size), and by at most 0.03."], "outcome": "The top is a saddle that was converged on DFT's forces, with a negative curvature along its mode. DFT relaxations from its two sides gave the structures before and after it. Those could stop at 0.05 eV/Å, so either may be a shelf and no true minimum.", "top_above_the_reactants_eV": {"rev-vdW-DF2": 0.77, "r²SCAN+rVV10": 0.64, "optB88-vdW": 0.74, "RPBE": 1.02, "range": "0.38 eV, 48% of their mean size (0.13 eV without RPBE)"}, "top_above_the_free_molecule_eV": {"rev-vdW-DF2": 0.01, "r²SCAN+rVV10": -0.07, "optB88-vdW": 0.01, "RPBE": 0.71, "range": "0.78 eV, 390% of their mean size (0.08 eV without RPBE)", "signs": "differ, but only by RPBE's"}, "reaction_energy_eV": {"rev-vdW-DF2": -0.61, "r²SCAN+rVV10": -0.75, "optB88-vdW": -0.7, "RPBE": -0.28, "range": "0.47 eV, 80% of their mean size (0.14 eV without RPBE)", "signs": "agree"}, "rates": {"about": "By transition-state theory, at kT/h over the highest in free energy of the top and the two sides, with no tunnelling, diffusion or count of equivalent paths. Where two fragments meet, a constant is per site, and is to be multiplied by both coverages. The adsorbate's atoms vibrate harmonically on a rigid slab, with imaginary modes and those under 50 cm⁻¹ raised to that, which understates the entropy of what is loosely bound.", "°C": [200, 300, 400], "forward": {"rev-vdW-DF2_zero_point_change_to_the_top_eV": -0.06, "rev-vdW-DF2_prefactor_over_the_top_at_300_°C_per_s": "7.3e+11", "log10_rate_constant_per_s": {"rev-vdW-DF2": [4.2, 5.6, 6.5], "r²SCAN+rVV10": [5.6, 6.7, 7.5], "optB88-vdW": [4.6, 5.9, 6.8], "RPBE": [1.6, 3.4, 4.6], "range": [4.0, 3.3, 2.9], "range_without_RPBE": [1.4, 1.1, 1.0]}}, "backward": {"rev-vdW-DF2_zero_point_change_to_the_top_eV": -0.04, "rev-vdW-DF2_prefactor_over_the_top_at_300_°C_per_s": "9.9e+12", "log10_rate_constant_per_s": {"rev-vdW-DF2": [-1.4, 1.2, 3.0], "r²SCAN+rVV10": [-1.5, 1.1, 2.9], "optB88-vdW": [-2.0, 0.7, 2.5], "RPBE": [-0.5, 1.9, 3.6], "range": [1.5, 1.2, 1.1], "range_without_RPBE": [0.6, 0.5, 0.5]}}, "from_the_gas": {"about": "Of an ideal gas that is trapped at every collision, and then either leaves or takes this step, on 15 sites a nm².", "collisions_per_site_and_s_at_10_Pa": [15000.0, 14000.0, 13000.0], "log10_chance_per_collision": {"rev-vdW-DF2": [-4.3, -4.2, -4.1], "r²SCAN+rVV10": [-3.4, -3.4, -3.5], "optB88-vdW": [-4.2, -4.1, -4.1], "RPBE": [-11.7, -10.3, -9.3], "range": [8.3, 6.9, 5.8], "range_without_RPBE": [0.9, 0.8, 0.6]}}}, "in_rev-vdW-DF2": {"apart": {"CO*": "C to 1 Mo", "C*": "C to 1 Mo and 2 Si", "O*": "O to 1 Mo and 2 Si"}, "along_the_path": {"before": {"eV_against_the_top_on_the_structures_mesh": -0.4, "parting_C1–O2_Å": 1.3, "bonded": "C to 1 Mo and 2 Si; O to 1 Mo"}, "top": {"eV_against_the_top_on_the_structures_mesh": 0.0, "parting_C1–O2_Å": 1.83, "bonded": "C to 1 Mo and 2 Si; O to 1 Mo and 1 Si"}, "after": {"eV_against_the_top_on_the_structures_mesh": -0.68, "parting_C1–O2_Å": 2.71, "bonded": "C to 1 Mo and 2 Si; O to 1 Mo and 1 Si"}}, "at_the_top": {"bonds_to_the_slab_Å": {"C1–Si(s)": [1.82, 1.88], "C1–Mo(s)": [2.19], "O2–Si(s)": [1.7], "O2–Mo(s)": [2.24]}, "bader_charge_e": -2.65, "bader_charges_e": {"C1": -1.47, "O2": -1.18}, "work_function_eV": {"clean": 4.58, "with_it": 4.7}, "d_band_centre_of_the_bonded_atoms_when_clean_eV": -0.28, "largest_move_of_a_slab_atom_Å": 0.83, "wavenumbers_cm-1": "429i 273 356 441 558 746", "structure_Å": "C1 0.00 0.00 0.56; O2 -0.63 -1.68 0.90; Mo(s) 0.10 -1.31 -1.19; Si(s) -0.95 1.26 -0.35; Si(s) 1.84 0.14 0.19; Si(s) -1.90 -2.35 -0.01"}}, "notes": ["No barrier was sought between the gas and its adsorbed state."], "doubts": ["Some of these results are doubtful; see the notes after them."], "notes_on_the_results": {"doubts": ["C* moves distant atoms of the slab by up to 0.43 Å, so its energy may include a change of the face itself.", "The top moves distant atoms of the slab by up to 0.59 Å, so its energy may include a change of the face itself."]}, "run_times": ["a search for a fragment's poses with the learned potential PET-MAD (86 atoms): 204 s on 16 vCPUs (AMD EPYC).", "a search for a step's saddles with the learned potential PET-MAD (86 atoms): 1,482 s on 16 vCPUs (AMD EPYC).", "rev-vdW-DF2 search for a saddle and its ends in our DFT code, with the learned potential PET-MAD choosing the steps, 2 runs (86 atoms): 454 to 688 s each on 16 vCPUs (AMD EPYC).", "rev-vdW-DF2 relaxation of a slab in our DFT code (84 atoms): 23 s on 16 vCPUs (AMD EPYC).", "rev-vdW-DF2 single point on a slab in our DFT code, with a search for lower electronic states, 3 runs (84 to 86 atoms): 14 to 233 s each on 16 vCPUs (AMD EPYC).", "r²SCAN+rVV10 single point on a slab in our DFT code, with a search for lower electronic states, 2 runs (84 to 86 atoms): 67 to 129 s each on 16 vCPUs (AMD EPYC).", "optB88-vdW single point on a slab in our DFT code, with a search for lower electronic states, 2 runs (84 to 86 atoms): 35 to 36 s each on 16 vCPUs (AMD EPYC).", "RPBE single point on a slab in our DFT code, with a search for lower electronic states, 2 runs (84 to 86 atoms): 15 to 31 s each on 16 vCPUs (AMD EPYC).", "searches for saddles and their ends with a learned potential, and not DFT (86 atoms): 17 s on one shared H100.", "rev-vdW-DF2 force constants of an adsorbate by finite differences in our DFT code (86 atoms): 189 s on 16 vCPUs (AMD EPYC)."]}